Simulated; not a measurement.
{"formula": "Cd(OH)2", "space_group": "P-3m1", "property": "effective masses", "method": {"name": "r²SCAN+rVV10 without spin–orbit coupling or phonons, as the bare bands' conductivity masses, averaged over each edge's carriers at 300 K", "program": "The DFT code and BoltzTraP2 26.3.1", "known_error": "In our tests against HSE06 with spin–orbit coupling, r²SCAN's mean masses were 8% off for the electrons of 12 semiconductors and 13% off for the holes of nine, which were mostly too light."}, "notes": ["A carrier's mass is the harmonic mean over directions.", "The distance to the next band is the least at one k-point, among the states within 0.1 eV of the edge.", "The remaining notes are on the crystal's structure and ground state.", "The gap of an oxide of Zn, Cd, In or tetravalent Sn in r²SCAN+rVV10 is often half the real one."], "structure": {"cell": {"a": 3.502, "c": 4.568}, "sites": [["Cd", "1a", 0, 0, 0], ["O", "2d", "1/3", "2/3", 0.2418], ["H", "2d", "1/3", "2/3", 0.4532]], "relaxed_in": "r²SCAN+rVV10", "starting_structure": "a calculated one from the Materials Project"}, "values": {"electron_mass_mₑ": 0.34, "electron_masses_by_direction_mₑ": {"in the ab plane": 0.3, "along c": 0.46}, "electron_density_of_states_mass_mₑ": 0.34, "effective_density_of_conduction_states_at_300_K_per_cm3": 5e+18, "conduction_bottom_at": "Γ", "distance_to_the_next_conduction_band_eV": 4.42, "hole_mass_mₑ": 1.2, "hole_masses_by_direction_mₑ": {"in the ab plane": 1.0, "along c": 1.9}, "hole_density_of_states_mass_mₑ": 4.5, "effective_density_of_valence_states_at_300_K_per_cm3": 2.4e+20, "valence_top_at": "M", "distance_to_the_next_valence_band_eV": 0.0}, "ground_state": {"method": "r²SCAN+rVV10", "program": "dft", "energy_above_hull_meV_per_atom": 0, "magnetic_order": "none"}, "run_times": {"this_property": ["r²SCAN+rVV10 single point with band energies, 5 runs (5 atoms, 240 k-points): from 5 s (bands at 131 k-points) to 7 s (bands at 256 k-points) on 4 vCPUs (AMD EPYC), summing to 30 s.", "BoltzTraP2, band interpolation and Boltzmann transport (5 atoms, 3 bands, 642 irreducible k-points): 16 s on 4 vCPUs (AMD EPYC).", "Together these used 3.1 vCPU-minutes."]}}